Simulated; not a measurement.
{"formula": "Rb3La2PaSe6", "space_group": "C2/m", "property": "orbital make-up of the electronic states", "method": {"name": "r²SCAN+rVV10, with Löwdin's projections of the states", "program": "our DFT code", "known_error": "In our tests on 61 crystals, our DFT code and VASP agreed within 0.05 eV on a centre and 1 point on a share nine times in ten, but another choice of orbitals often changes a share by 10 to 60% of itself, and typically moves a centre by 0.1 eV, or by 0.3 for an early metal's d and 0.7 for a metal's p."}, "notes": ["Our DFT code projects the states on free atoms' orbitals, made orthogonal by Löwdin's method, and our own script averages over energy, so counts and shares are approximate.", "A shell's centre is the mean energy of the middle 80% of its filled states, over all its element's atoms, and its marks are the means around their 10% and 90% points. Its count includes its share of the bonds, so a formally empty shell has one too.", "Energies are from the Fermi level, and states are counted down to −12 eV, or −17 for Rb 4p, La 5d, Pa 6d and Se 4p. A shell may have gaps between its marks, so its centre is a mean and needn't be a level. Weight in a distant band can pull a mark far out, and the centre too.", "In reality the 5f states of Pa are much changed by spin–orbit coupling and by correlation, which are left out, so their figures are only a rough guide.", "Densities of states are of both spins, and are converged to about 5%, except beside narrow peaks and in dips. Those at the Fermi level are averaged over about 0.1 eV, so beside a steep edge they take in its tail.", "The empty d shell of Rb isn't projected on, though those of Ca, Sr and Ba are. So the other atoms' figures take in part of that weight, and can read up to about a fifth higher than they would beside one of those three.", "The rest of the states lies in shells that aren't named, such as most elements' outer s, or in no orbital, as between the atoms. Most metals' empty p shells aren't projected on, so their neighbours' counts and shares take in part of that weight.", "The d shells of La and Pa are wide enough to take in part of the neighbours' states, so their weight in the filled states and at the Fermi level can be too high.", "The f shell of La is empty in the free atom, so its count is mixed in from other states, and its weight in the filled states and at the Fermi level depends much on the projection.", "These states are calculated without spin–orbit coupling, which would split Rb 4p and Se 4p.", "The remaining notes are on the crystal's structure and ground state.", "Few compounds of Pa have been made, so a missing competing phase is likelier than usual.", "A partly filled 5f shell has several states in r²SCAN, and a calculation can end in one that is up to 0.1 eV per atom above the lowest, with another gap and another ranking of the magnetic orders.", "r²SCAN puts the filled 5f levels of protactinium too high and the empty ones too low, which can close a gap.", "r²SCAN+rVV10 can give a metal moments that are too large, or that the real one lacks, and can choose the wrong order."], "caution": "The crystal's structure or ground state is in some doubt; see the notes after the results.", "structure": {"cell": {"a": 7.578, "b": 13.139, "c": 8.296, "beta": 107.74}, "sites": [["Rb", "2a", 0, 0, 0], ["Rb", "4g", 0, 0.3305, 0], ["La", "4h", 0, 0.1651, 0.5], ["Pa", "2d", 0, 0.5, 0.5], ["Se", "4i", 0.2466, 0, 0.7068], ["Se", "8j", 0.2293, 0.3377, 0.7045]], "relaxed_in": "r²SCAN+rVV10", "starting_structure": "a calculated one from the Alexandria database"}, "values": {"filled_shells": {"Rb 4p": {"electrons_per_atom": 6.0, "centre_eV": -12.72, "lower_mark_eV": -13.1, "upper_mark_eV": -12.5}, "La 5d": {"electrons_per_atom": 1.8, "centre_eV": null, "lower_mark_eV": null, "upper_mark_eV": -1.8}, "La 4f": {"electrons_per_atom": 0.2, "centre_eV": -3.26, "lower_mark_eV": -4.2, "upper_mark_eV": -1.9}, "Pa 6d": {"electrons_per_atom": 2.2, "centre_eV": null, "lower_mark_eV": null, "upper_mark_eV": -3.0}, "Pa 5f": {"electrons_per_atom": 1.9, "centre_eV": -1.11, "lower_mark_eV": -3.5, "upper_mark_eV": -0.1}, "Se 4p": {"electrons_per_atom": 4.8, "centre_eV": -3.79, "lower_mark_eV": -4.7, "upper_mark_eV": -3.1}}, "states_at_the_fermi_level_per_eV_per_atom": 0.49, "mean_states_per_eV_per_atom_in_ranges_from_the_fermi_level": {"−1.5 to 0 eV": 0.11, "−0.3 to 0 eV": 0.27, "0 to 0.3 eV": 0.48, "0 to 1.5 eV": 2.11}, "shares_at_the_fermi_level_percent": {"Pa 5f": 47, "La 5d": 27, "Pa 6d": 9, "Se 4p": 6, "La 4f": 3, "the rest": 8}, "states_at_the_fermi_level_per_eV_per_atom_of_its_element": {"La 5d": 0.8, "La 4f": 0.085, "Pa 6d": 0.52, "Pa 5f": 2.79, "Se 4p": 0.057}}, "ground_state": {"method": "r²SCAN+rVV10", "program": "our DFT code", "energy_above_hull_meV_per_atom": 24, "magnetic_order": "antiferromagnetic"}, "notes_on_the_results": {"notes": ["Part of La 5d lies far down, among the s bands, which pull its lower mark down to −11.6 eV, and can pull its centre too, which comes out at −4.51 eV, so neither is given as a value.", "Part of Pa 6d lies far down, among the s bands, which pull its lower mark down to −13.8 eV, and can pull its centre too, which comes out at −5.19 eV, so neither is given as a value.", "Within 1.5 eV of the Fermi level the density of states, per eV and atom and averaged over about 0.1 eV, is highest (6.62) at +1.30 eV. It stays above half of that from +1.12 to +1.48 eV. Unaveraged, it is under 0.002, as in a gap or a very light band, from about −2.77 to −0.57 eV.", "The remaining notes are on the crystal's structure and ground state.", "The ground state's moments on protactinium are the spins alone, without the orbital moments that spin–orbit coupling brings. The real moments on protactinium, and their order, may be quite different, or they may vanish."]}, "run_times": {"this_property": ["Our DFT code, r²SCAN+rVV10 single point with density of states (24 atoms, 108 k-points, 500-point k-mesh for the density of states, spin-polarised): 11 min on 16 vCPUs (Intel Xeon)."]}}